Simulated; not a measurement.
{"formula": "WO3", "space_group": "P4/nmm", "property": "quasiparticle band gap", "method": {"name": "G₀W₀ from r²SCAN, without phonons or spin–orbit coupling, but for the values that name the coupling", "program": "dft", "known_error": "In our tests on 47 oxides of early transition metals, G₀W₀ from r²SCAN was nearly always too wide: by 0.3 eV on average against ten band gaps, and by 1.2 against 37 edges of absorption. With Ti, V or Cr that is probably partly because our basis is incomplete."}, "notes": ["For the gap with spin–orbit coupling, each band edge is moved as the coupling moves it in r²SCAN.", "The DFT code gives the quasiparticle levels, and our own scripts extrapolate them in plane waves and k-points and interpolate them onto a denser mesh of k-points.", "Coordinates of k are in the reciprocal axes of the conventional cell.", "The remaining notes are on the crystal's structure and ground state.", "A real form can lie above another if it is made at high pressure or temperature. DFT can also misrank two forms, as r²SCAN puts rutile above anatase, and hcp Co above bcc."], "caution": "Some of these results are doubtful; see the notes after them.", "structure": {"origin_choice": 2, "cell": {"a": 5.3, "c": 3.97}, "sites": [["W", "2c", 0.25, 0.25, 0.0702], ["O", "2c", 0.25, 0.25, 0.5083], ["O", "4d", 0, 0, 0]], "relaxed_in": "r²SCAN", "starting_structure": "a calculated one from the Materials Project"}, "values": {"band_gap_eV": 1.72, "gap_type": "direct, or nearly so", "valence_top_at": "near k = (0, 0, 0.11)", "conduction_bottom_at": "near k = (0, 0, 0.11)", "least_direct_gap_eV": 1.72, "numerical_error_eV": 0.07, "quasiparticle_weight_at_valence_top": 0.72, "quasiparticle_weight_at_conduction_bottom": 0.79, "gap_between_the_same_states_in_r²SCAN_eV": 0.94, "gap_between_the_same_states_with_bare_exchange_eV": 9.9, "band_gap_with_spin_orbit_eV": 1.67, "least_direct_gap_with_spin_orbit_eV": 1.67}, "measured": ["Measured on WO3 (P21/c): band gap 2.6 eV (bulk).", "Measured on WO3 (monoclinic, P21/c): band gap 2.8 eV.", "Measured on WO3 (P21/c): band gap 2.7 eV.", "Measured on WO3 (P21/c): smallest direct gap 3.5 eV (direct optical gap, photoelectrochemical)."], "ground_state": {"method": "r²SCAN", "program": "dft", "energy_above_hull_meV_per_atom": 10, "band_gap_eV": 0.94, "band_gap_with_spin_orbit_eV": 0.89, "magnetic_order": "none"}, "notes_on_the_results": {"notes": ["Other k-points, in another valley or along a flat band, lie so near an edge in energy that whether the gap is direct is too close to tell. Taken at face value, the valence band is about as high at Z as at a point near k = (0, 0, 0.11), and the conduction band is 0.03 eV higher at Z than at a point near k = (0, 0, 0.11).", "In r²SCAN the valence-band top is at Z, where G₀W₀'s band is too near its own top to tell which is higher.", "In r²SCAN the conduction-band bottom is at Z, where G₀W₀'s band is too near its own bottom to tell which is lower.", "On 128 k-points, with the screening and the empty bands cut off at 100 eV, G₀W₀'s gap is an unconverged 1.48 eV. Extrapolating the mesh, from 64 and 128 points, changes that by +0.01 eV. Extrapolating the basis, by runs with harder PAW files and cutoffs of up to 400 eV on a coarser mesh, and by a remainder that is fitted to higher cutoffs in small cells, changes it by +0.23 eV. An edge lies between the mesh's points, where the correction is interpolated. The numerical error is about ±0.07 eV, mostly from the basis.", "The remaining notes are on the crystal's structure and ground state.", "The crystal lies 10 meV per atom above another structure of this formula, a measured one (COD 2106293) in space group P-1."]}, "run_times": {"this_property": ["G₀W₀@r²SCAN quasiparticle energies with their ground state, 6 runs (8 atoms): from 5 s (4 k-points, 285 bands, 100 eV screening cutoff) to 78 s (4 k-points, 2,072 bands, 400 eV screening cutoff) on 4 vCPUs, summing to 3.0 min.", "r²SCAN single point with band energies (8 atoms, 200 k-points, bands at 21 k-points): 6 s on 4 vCPUs (AMD EPYC).", "r²SCAN+SOC single point with band energies (8 atoms, 175 k-points, with a search for the band edges over many further k-points): 7 s on 16 vCPUs (AMD EPYC).", "Together these used 14 vCPU-minutes."]}}